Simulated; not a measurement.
{"formula": "Sr2CoSbO6", "space_group": "C2/m", "property": "dielectric response", "method": {"name": "r²SCAN+U (U = 2.3 eV on Co) finite displacements for the vibrations and the Born charges, by forces and Berry phases, and HSE06 perturbation theory for the electronic permittivity, at 0 K, in its magnetic order", "program": "dft", "known_error": "In our tests of this method on magnetic insulators in which HSE06 gave a value, most of them with a U, the electronic permittivity was typically 5% from the measured one (12 crystals, whose mean errors reached 10%), and the static one typically 7% (15, many measured at room temperature, whose mean errors reached 21%)."}, "notes": ["Perturbation theory here doesn't take r²SCAN with spin, so the electronic permittivity is HSE06's, on the same structure.", "The indices and the reflectance, at normal incidence, hold well below the gap and above the vibrations, and the polarisability is by Clausius and Mossotti's relation. A single permittivity is a mean over directions, and the single index and the reflectance follow from the mean electronic permittivity. The principal indices are listed lowest first, and the birefringence is their spread.", "Tensors have x along a and y in the plane of a and b, and a Born tensor is that of the atom at its site's listed position, with a row for each direction of the field. An element's sites are numbered in the structure's order.", "The listed frequencies are harmonic, at Γ and transverse, with each degenerate set given once. Stability away from Γ wasn't calculated.", "The values leave out spin–orbit coupling.", "The remaining notes are on the crystal's structure and ground state.", "In our tests on oxides, the gap in r²SCAN with a U missed measured ones by 0.5 eV on average, and was about as often too wide as too narrow.", "r²SCAN+U can choose the wrong magnetic order, or give one to a crystal that really has none."], "structure": {"cell": {"a": 9.544, "b": 5.648, "c": 5.687, "beta": 126.13}, "sites": [["Sr", "4i", 0.2497, 0, 0.7481], ["Co", "2a", 0, 0, 0], ["Sb", "2d", 0, 0.5, 0.5], ["O", "4i", 0.2435, 0, 0.1934], ["O", "8j", 0.0271, 0.2548, 0.2837]], "relaxed_in": "r²SCAN+U (U = 2.3 eV on Co)", "starting_structure": "a calculated one from the Materials Project"}, "values": {"static_permittivity": 22.5, "electronic_permittivity": 4.58, "ionic_permittivity": 17.9, "refractive_index": 2.14, "principal_refractive_indices": [2.073, 2.086, 2.259], "birefringence": 0.186, "reflectance_below_the_gap": 0.132, "electronic_polarisability_Å3_per_formula_unit": 16.1, "static_permittivity_tensor": [[24.4, 0, 4.4], [0, 22.5, 0], [4.4, 0, 20.5]], "electronic_permittivity_tensor": [[4.89, 0, 0.34], [0, 4.3, 0], [0.34, 0, 4.57]], "born_charges_e": [{"site": "Sr", "mean": 2.52, "tensor": [[2.56, 0, -0.06], [0, 2.51, 0], [-0.03, 0, 2.5]]}, {"site": "Co", "mean": 4.23, "tensor": [[4.78, 0, 0.22], [0, 3.74, 0], [0.89, 0, 4.17]]}, {"site": "Sb", "mean": 5.7, "tensor": [[6.15, 0, 1.2], [0, 5.22, 0], [0.21, 0, 5.74]]}, {"site": "O1", "mean": -2.69, "tensor": [[-3.66, 0, -1.15], [0, -1.75, 0], [-1.25, 0, -2.66]]}, {"site": "O2", "mean": -2.4, "tensor": [[-2.18, 0.44, 0.25], [0.49, -2.62, -0.68], [0.37, -0.68, -2.4]]}], "infrared_active_frequencies_cm-1": [139, 143, 166, 229, 237, 244, 254, 261, 291, 317, 325, 354, 616, 625, 639], "permittivity_that_each_adds": [2.95, 1.77, 1.04, 1.23, 3.02, 0.93, 4.13, 0.04, 0.0, 0.53, 0.58, 0.34, 0.59, 0.38, 0.35], "other_optical_frequencies_cm-1": [44, 56, 135, 141, 145, 178, 384, 386, 405, 513, 538, 761], "highest_polar_longitudinal_frequency_cm-1": 778}, "ground_state": {"method": "r²SCAN+U", "program": "dft", "energy_above_hull_meV_per_atom": 5, "magnetic_order": "antiferromagnetic", "kind_of_order_is_decided_in_this_method": false}, "notes_on_the_results": {"notes": ["Of the 17.9 that the ions add to the mean permittivity, 4.13 comes from the vibration at 254 cm⁻¹ (kinetic energy 59% O and 35% Co), 3.02 from that at 237 cm⁻¹ (57% Co, 33% O and 11% Sb) and 2.95 from that at 139 cm⁻¹ (58% Sr, 25% O and 13% Sb). The polar vibrations' mean frequency, weighted by what each adds and taken over inverse squares, is 199 cm⁻¹.", "The lowest optical vibration's kinetic energy is 100% O, and the highest one's 100% O.", "The structure's symmetry forbids piezoelectricity.", "For comparison, the crystal was relaxed again and calculated wholly in PBEsol, with a U of 3.32 eV on Co. Its volume there is 0.6% smaller. Its gap on the k-mesh is then 1.04 eV. That gives a mean electronic permittivity of 6.40 and a static one of 26.8, with the lowest vibration at 56 cm⁻¹. That relaxation, and any run in PBEsol with phonons or Berry phases, count in this record's times, but not in its values."]}, "run_times": {"this_property": ["r²SCAN+U finite-difference Γ-point phonons with their ground state (20 atoms, 72 k-points, spin-polarised): 14 min on 16 vCPUs (Intel Xeon).", "r²SCAN+U single point with Berry-phase polarisation, 19 runs (20 atoms, 100 k-points, spin-polarised): 13 to 71 s each on 16 vCPUs, summing to 11 min.", "HSE06 single point (20 atoms, 24 k-points, spin-polarised): 2.8 min on 16 vCPUs (AMD EPYC).", "HSE06 DFPT permittivity and Born charges with their ground state (20 atoms, 24 k-points, further k-points of its own for the field's response, spin-polarised): 2.3 min on 32 vCPUs (AMD EPYC).", "PBEsol+U single point, 4 runs (20 atoms, spin-polarised): from 9 s (24 k-points, light settings) to 19 s (36 k-points) on 4 vCPUs (AMD EPYC), summing to 51 s.", "PBEsol+U single point (20 atoms, 150 k-points, spin-polarised): 14 s on 16 vCPUs (AMD EPYC).", "PBEsol+U search for the lowest filling of the orbitals, 2 runs (20 atoms, 12 k-points, spin-polarised, light settings): 8 to 56 s each on 4 vCPUs.", "PBEsol+U relaxation (20 atoms, 36 k-points, spin-polarised, 7 steps): 15 s on 16 vCPUs (AMD EPYC).", "PBEsol+U single point with band energies, 2 runs (20 atoms, 150 k-points, spin-polarised): 19 s (bands at 60 k-points) and 22 s (bands at 92 k-points) on 16 vCPUs (AMD EPYC).", "PBEsol+U DFPT Γ-point phonons, permittivity and Born charges with their ground state (20 atoms, 96 k-points, further k-points of its own for the field's response, spin-polarised): 4.1 min on 16 vCPUs (Intel Xeon).", "Together these used 10 vCPU-hours."]}}